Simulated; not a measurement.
{"formula": "Ca2PtGa3", "space_group": "Cm", "property": "orbital make-up of the electronic states", "method": {"name": "r²SCAN, with Löwdin's projections of the states", "program": "our DFT code", "known_error": "In our tests on 61 crystals, our DFT code and VASP agreed within 0.05 eV on a centre and 1 point on a share nine times in ten, but another choice of orbitals often changes a share by 10 to 60% of itself, and typically moves a centre by 0.1 eV, or by 0.3 for an early metal's d and 0.7 for a metal's p."}, "notes": ["Our DFT code projects the states on free atoms' orbitals, made orthogonal by Löwdin's method, and our own script averages over energy, so counts and shares are approximate.", "A shell's centre is the mean energy of the middle 80% of its filled states, over all its element's atoms, and its marks are the means around their 10% and 90% points. Its count includes its share of the bonds, so a formally empty shell has one too.", "Energies are from the Fermi level, and states are counted down to −12 eV, or −17 for Ga 4s and Ga 4p. A shell may have gaps between its marks, so its centre is a mean and needn't be a level. Weight in a distant band can pull a mark far out, and the centre too.", "Densities of states are of both spins, and are converged to about 5%, except beside narrow peaks and in dips. Those at the Fermi level are averaged over about 0.1 eV, so beside a steep edge they take in its tail.", "The rest of the states lies in shells that aren't named, such as most elements' outer s, or in no orbital, as between the atoms. Most metals' empty p shells aren't projected on, so their neighbours' counts and shares take in part of that weight.", "The empty d shell of Ca is projected on for the shares, and not for the counts.", "The d shell of Ca is wide enough to take in part of the neighbours' states, so its weight at the Fermi level can be too high.", "These states are calculated without spin–orbit coupling, which would split Pt 5d."], "structure": {"cell": {"a": 10.502, "b": 4.376, "c": 7.217, "beta": 131.93}, "sites": [["Ca", "2a", 0, 0, 0], ["Ca", "2a", 0.105, 0, 0.6039], ["Pt", "2a", 0.391, 0, 0.5897], ["Ga", "2a", 0.3839, 0, 0.2088], ["Ga", "2a", 0.7039, 0, 0.0068], ["Ga", "2a", 0.7248, 0, 0.4087]], "relaxed_in": "r²SCAN", "starting_structure": "a calculated one from the Alexandria database"}, "values": {"filled_shells": {"Pt 5d": {"electrons_per_atom": 9.2, "centre_eV": -3.31, "lower_mark_eV": -4.4, "upper_mark_eV": -1.9}, "Ga 4s": {"electrons_per_atom": 1.3, "centre_eV": -6.41, "lower_mark_eV": -8.9, "upper_mark_eV": -1.9}, "Ga 4p": {"electrons_per_atom": 2.5, "centre_eV": -2.72, "lower_mark_eV": -6.7, "upper_mark_eV": -0.5}}, "states_at_the_fermi_level_per_eV_per_atom": 0.31, "mean_states_per_eV_per_atom_in_ranges_from_the_fermi_level": {"−1.5 to 0 eV": 0.46, "−0.3 to 0 eV": 0.34, "0 to 0.3 eV": 0.35, "0 to 1.5 eV": 0.38}, "shares_at_the_fermi_level_percent": {"Ga 4p": 46, "Ca 3d": 29, "Pt 5d": 10, "Ga 4s": 6, "the rest": 9}, "states_at_the_fermi_level_per_eV_per_atom_of_its_element": {"Ca 3d": 0.27, "Pt 5d": 0.19, "Ga 4s": 0.036, "Ga 4p": 0.29}}, "ground_state": {"method": "r²SCAN", "program": "our DFT code", "energy_above_hull_meV_per_atom": 2, "magnetic_order": "none"}, "notes_on_the_results": {"notes": ["Within 1.5 eV of the Fermi level the density of states, per eV and atom and averaged over about 0.1 eV, is highest (0.59) at −1.10 eV. Within 1.5 eV of the Fermi level it is lowest (0.24) at +1.10 eV."]}, "run_times": {"this_property": ["Our DFT code, r²SCAN single point with density of states, 2 runs (6 atoms, 9×9×9 k-mesh, 17×17×17 k-mesh for the density of states): 80 to 81 s each on 16 vCPUs (AMD EPYC).", "Of these, the runs added for the analysis of the shells (methods run: r²SCAN) used 22 vCPU-minutes.", "Of these, the runs added for the analysis of the Fermi level (methods run: r²SCAN) used 21 vCPU-minutes.", "A calculation may also rest on runs that weren't added for it."]}}